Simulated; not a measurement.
{"formula": "Sr3WO6", "space_group": "P2_1/c", "property": "point defect", "of": {"defect": "interstitial Sr"}, "method": {"name": "r²SCAN supercell at one k-point, searched from several starting structures in PBEsol, corrected for its size, and set against HSE06's band edges", "program": "VASP 6.6.1, with our DFT code for the band edges and the permittivity, and pydefect 0.10.1 for the correction"}, "notes": ["Charges from +2 to 0 were calculated, in a supercell of 80 atoms whose images lie 11.6 Å apart. There, at one mean-value k-point, away from Γ, VASP relaxed four defect structures with PBEsol, and then, with r²SCAN, the best at each charge that the defect held. A relaxation stops, often at its first step in the second functional, once it is predicted to gain under 4 meV more in the first or 8 meV in the second, and that gain is counted. One that runs out of steps may have up to 50 meV left. The size correction (after Kumagai and Oba) uses a static permittivity of 18 to 25 by axis.", "The band edges are HSE06's, by our DFT code, 4.5 eV apart. Aligned by the mean electrostatic potential, HSE06's valence-band top lies 0.74 eV below r²SCAN's, and its conduction-band bottom 0.38 eV above r²SCAN's, whose gap is 3.41 eV with the supercell's settings. These values leave out spin–orbit coupling, which narrows the ground state's gap by 0.05 eV. Unless it is said below, a deep level stays put while those edges move, so its depth changes by that edge's shift.", "Only its likeliest places were calculated, so a lower one may have been missed.", "The remaining notes are on the crystal's structure and ground state.", "In a wide-gap oxide of Ti, V, Nb, Ta, Mo or W, the gap in r²SCAN is typically 0 to 15% below the measured edge of absorption, by our tests."], "caution": "Some of these results are doubtful; see the notes after them.", "values": {"stable_charges": null, "transition_levels": null, "formation_energy_with_fermi_level_at_valence_band_top_eV": null, "formation_energy_with_fermi_level_in_mid_gap_eV": null}, "structure": {"cell": {"a": 5.821, "b": 6.07, "c": 10.18, "beta": 124.89}, "sites": [["Sr", "2a", 0, 0, 0], ["Sr", "4e", 0.2314, 0.0519, 0.7454], ["W", "2d", 0.5, 0, 0.5], ["O", "4e", 0.1858, 0.1731, 0.4552], ["O", "4e", 0.2697, 0.7371, 0.4355], ["O", "4e", 0.385, 0.0467, 0.2828]], "relaxed_in": "r²SCAN", "starting_structure": "a calculated one from the Materials Project"}, "ground_state": {"method": "r²SCAN", "program": "our DFT code", "energy_above_hull_meV_per_atom": 6, "magnetic_order": "none"}, "notes_on_the_results": {"notes": ["The defect's levels aren't settled, since at a charge of +2 and 0 the whole cell rearranged. Started from the same rearrangement, the perfect supercell gains nothing that matters in PBEsol, so the rearrangement is the defect's own, and reaches too far for this cell.", "These further numbers aren't settled. A state at a charge of +2 isn't counted, since the whole cell rearranged. r²SCAN has only that state, and so no level. The formation energy in mid-gap is then 0.44 eV, under the conditions of growth that favour the defect most.", "The remaining notes are on the crystal's structure and ground state.", "The crystal lies 6 meV per atom above another structure of this formula, one from the Materials Project in space group P1."], "on_the_method": {"known_error": "This sort of defect wasn't checked systematically, but donors' levels deeper than 0.1 eV were 0.4 eV from measured ones on average, and anion vacancies' 0.6 eV; formation energies were 0.5 eV off for Schottky and Frenkel pairs, nearly all in halides, and a like calculation of neutral oxygen vacancies was 0.8 eV off."}}, "run_times": {"this_property": ["Our DFT code, r²SCAN single point (20 atoms, 36 k-points): 14 s on 4 vCPUs (AMD EPYC).", "Our DFT code, HSE06 single point with band energies (20 atoms, 24 k-points, bands at 5 k-points): 94 s on 16 vCPUs (AMD EPYC).", "Our DFT code, r²SCAN single point with band energies (20 atoms, 64 k-points, bands at 4 k-points): 21 s on 4 vCPUs (AMD EPYC).", "Our DFT code, r²SCAN DFPT Γ-point phonons, permittivity and Born charges with their ground state (20 atoms, 36 k-points, further k-points of its own for the field's response): 51 s on 16 vCPUs (AMD EPYC).", "pydefect, finite-size charge corrections, 3 runs: 2 s each on 4 vCPUs (AMD EPYC), summing to 6 s.", "Its runs, timed or not, include those on the perfect crystal, and any on an element, but not those behind its hull of competing phases."]}}